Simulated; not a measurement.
{"formula": "PbAlBrCl4", "space_group": "C2/m", "property": "refractive index and optical absorption", "method": {"name": "r²SCAN+rVV10 by independent particles, moved to HSE06's gap, without excitons, local fields, phonons or spin–orbit coupling", "program": "dft", "known_error": "In our tests on 54 crystals with direct gaps over 1.2 eV, it missed the refractive index measured below the gap by 3% on average, while Abbe numbers were about a quarter too high, and absorption near the edge was often only half the measured."}, "notes": ["Local fields would lower the index and the absorption most for light polarised perpendicular to its layers. In our tests on four layered semiconductors, that index less the one within the layers was 0.2 to 0.6 too high, so a large birefringence may be half the real one, and a small one many times too small or of the wrong sign. If p, d or f levels of Pb form a band edge, spin–orbit coupling mixes them, which can brighten a weak or forbidden transition, though not one that parity forbids, and can shrink the spread between polarisations.", "The onsets share the error of HSE06's gap. In our tests on ten halides of Tl or Pb, HSE06 without spin–orbit coupling missed the measured gap by 0.3 eV on average, either way.", "In our tests on five halides of Tl or Pb, HSE06's gap with the coupling was 0.4 to 1.0 eV narrower than the measured one.", "Coordinates of k are in the reciprocal axes of the conventional cell.", "The remaining notes are on the crystal's structure and ground state.", "Without spin–orbit coupling, the gap in r²SCAN+rVV10 of a halide of Tl or Pb is typically about 10% too narrow.", "With spin–orbit coupling a gap in r²SCAN+rVV10 is usually too narrow, so it needn't be nearer the real one than the gap without."], "caution": "Some of these results are doubtful; see the notes after them.", "structure": {"cell": {"a": 11.539, "b": 9.179, "c": 9.506, "beta": 112.48}, "sites": [["Pb", "4i", 0.0629, 0, 0.2388], ["Al", "4i", 0.3534, 0, 0.6521], ["Br", "4i", 0.1732, 0, 0.0208], ["Cl", "4i", 0.1601, 0, 0.6255], ["Cl", "4i", 0.3434, 0, 0.4219], ["Cl", "8j", 0.0424, 0.3181, 0.2177]], "relaxed_in": "r²SCAN+rVV10", "starting_structure": "a calculated one from the Alexandria database"}, "values": {"refractive_index_at_long_wavelengths": 1.78, "electronic_permittivity": 3.18, "refractive_index_at_589_nm": 1.83, "refractive_index_at_589_nm_by_polarisation": {"along b": 1.78, "at 22° from a": 1.83, "at 44° from c": 1.87}, "birefringence_at_long_wavelengths": 0.081, "birefringence_at_589_nm": 0.092, "abbe_number": 25, "onset_of_direct_absorption_at_1_per_μm_eV": 4.83, "onset_above_band_gap_eV": 0.04, "onset_of_direct_absorption_at_10_per_μm_eV": 5.27, "direct_absorption_at_589_nm_per_μm": 0, "efficiency_of_an_ideal_solar_cell_0.5_μm_thick_by_direct_absorption_percent": 0.0}, "ground_state": {"method": "r²SCAN+rVV10", "program": "dft", "energy_above_hull_meV_per_atom": 56, "magnetic_order": "none"}, "notes_on_the_results": {"notes": ["Every transition is moved up by 0.52 eV, which makes the least direct gap 4.83 eV, as in HSE06. The band gap in HSE06 is 4.79 eV, and without phonons nothing is absorbed between the two.", "The transition across r²SCAN+rVV10's least direct gap, at a point near k = (0.14, 0.51, −0.52), is weak: its Kane energy 2|p|²/m is 1.00 eV, as a mean over polarisations. The first transition at that point whose mean Kane energy is 1 eV or more lies 0.45 eV higher.", "Some polarisation reaches 1 per μm at 4.83 eV, and at 5.18 eV all of them do, a spread of 0.34 eV. The first polarisation lies along b and the last at 28° from c, 90° apart.", "Up to 12 eV, the mean ε₂, smoothed by 0.1 eV, has a peak of 6.3 at 6.3 eV.", "Spin–orbit coupling, which is left out, narrows the least direct gap by 0.70 eV, and may move the onsets by as much."]}, "run_times": {"this_property": ["HSE06 single point with band energies (14 atoms, 12 k-points, bands at 5 k-points): 18 s on 16 vCPUs (Intel Xeon).", "r²SCAN+rVV10 single point with independent-particle optics (14 atoms, 45 k-points, 132 bands, k·p interpolation between the k-points): 78 s on 4 vCPUs (Intel Xeon).", "r²SCAN+rVV10 single point with independent-particle optics (14 atoms, 45 k-points, 1 k-point for the optics, 38 empty bands): 21 s on 4 vCPUs (AMD EPYC).", "Together these used 11 vCPU-minutes."]}}